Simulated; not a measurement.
{"formula": "Pd2PtGe", "space_group": "Fmmm", "property": "optical response and colour of a metal", "method": {"name": "r²SCAN", "program": "dft", "known_error": "In our tests on 21 metals, its reflectance near 633 nm missed the measured one by 4 percentage points in the median, but by 19 to 28 in copper, TiN and AuAl₂, and in an earlier test by 38 in VN."}, "notes": ["The spectrum is that of independent particles, without local fields or spin–orbit coupling. The free electrons' damping isn't calculated, but taken as 0.1 eV. The transitions between bands are smeared by 0.1 eV, and their lifetimes, which would smooth peaks and dips, are left out.", "A reflectance is a flat surface's at normal incidence, and the colour is that of its mirror reflection in daylight. They and ε are means over polarisations. The film is free-standing and has that mean ε, and the sunlight is AM1.5G. The sphere is far smaller than the wavelength, and a value for a range is a mean over photon energy.", "The lowest plasmon is taken as the first energy at which ε₁ rises through zero with an ε₂ under 2, or under 5 if that zero is sharp. The strongest peak of energy loss can lie far higher. Over 8 eV ε₁ often grazes zero, so the plasmon can be many eV wide, and another zero could have counted. Its energy hasn't been tested against measurement."], "structure": {"cell": {"a": 7.765, "b": 7.771, "c": 7.976}, "sites": [["Pd", "8f", 0.25, 0.25, 0.25], ["Pd", "8g", 0.189, 0, 0], ["Pt", "8h", 0, 0.3074, 0], ["Ge", "8i", 0, 0, 0.2528]], "relaxed_in": "r²SCAN", "starting_structure": "a calculated one, made by putting other elements into a structure from the Materials Project or the Crystallography Open Database and relaxing it with the learned potential PET-OMat"}, "values": {"unscreened_plasma_energy_of_free_electrons_eV": 2.36, "least_unscreened_plasma_energy_over_polarisations_eV": 2.16, "polarisation_of_plasmon_and_onset": "along a", "lowest_plasmon_eV": 23.09, "interband_onset_eV": null, "reflectance_percent": {"450 nm": 56, "550 nm": 61, "633 nm": 61, "650 nm": 61}, "permittivity_at_633_nm": {"ε1": -1.3, "ε2": 32}, "interband_ε2": {"0.5 eV": 60, "0.75 eV": 50, "1 eV": 44, "1.25 eV": 38, "1.5 eV": 38, "2 eV": 31, "3 eV": 15, "5 eV": 7.6}, "plasmonic_quality_−ε1/ε2_at_633_nm": 0.04, "colour_CIELAB": {"L*": 82, "a*": -1, "b*": 4, "C*": 4}, "sunlight_absorbed_by_an_opaque_piece_percent": 39, "daylight_through_a_10_nm_film_percent": 16, "width_of_hyperbolic_range_eV": 0.0, "absorption_of_a_small_sphere_in_water_um2_per_um3": {"400 to 700 nm": 13, "700 to 1350 nm": 3.4}, "mean_interband_ε2_from_800_to_2500_nm": 45}, "ground_state": {"method": "r²SCAN", "program": "dft", "energy_above_hull_meV_per_atom": 16, "magnetic_order": "none"}, "notes_on_the_results": {"notes": ["The free electrons' plasma energy is 2.36 eV (2.5 along a, 2.4 along b and 2.2 along c). The plasmon is given for light polarised along a, where the crystal conducts best. That polarisation's ε₁ first rises through zero at 0.28 eV, but with an ε₂ of 97 that is too damped to count as a plasmon. The lowest zero that is sharp, or has little loss, is the plasmon at 23.09 eV.", "For light polarised along a, the ε₂ of the transitions between bands is already over 1 at 0.3 eV, the lowest energy that is looked at, so no onset is given. A clear window, in which it stays under 1 just above the plasmon, is looked for only where the plasmon lies under 5 eV.", "At 633 nm, by axis, ε is −3.5 + 28i along a, 2.3 + 30i along b and −2.6 + 37i along c. Depending on the polarisation, it reflects 61% along a, 59% along b and 64% along c, a contrast of 5 points.", "The absorption of a small sphere of it in water has no strong, clear peak between 0.5 and 5 eV, but rises to 66 μm² per μm³ by 5 eV. The sphere's plasmon needs ε₁ near −3.5 and a small ε₂.", "From 1.70 eV to 2.02 eV, ε₁ is negative for one polarisation and positive for another, and that is the widest of several such stretches. But to count as hyperbolic it has to be larger in size than ε₂ in both, and no such range is 0.05 eV wide. Within that stretch it comes nearest at 1.92 eV, where ε is −3.2 + 29i along a, 3.4 + 30i along b and −1.9 + 39i along c."]}, "run_times": {"this_property": ["r²SCAN single point with independent-particle optics (8 atoms, 8×8×8 k-mesh, 137 bands, k·p interpolation between the k-points): 2.2 min on 4 vCPUs (AMD EPYC)."]}}